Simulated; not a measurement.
{"formula": "K2Ce(PO4)2", "space_group": "P2_1/c", "property": "relaxed structure and formation energy", "method": {"name": "r²SCAN", "program": "dft", "known_error": "On oxides and halides in our tests, it missed measured formation enthalpies by 0.07 eV per atom and volumes by 1% on average. Its competing phases and elements may have used any of our builds. Put on one zero, their energies agreed within 0.13 meV per atom in nine of ten, but about one magnetic run in fifty ended in another state."}, "notes": ["A learned potential took the relaxation's first steps, and DFT finished it. No distortion of lower symmetry was looked for, except any that an order of spins or orbitals brings, so the crystal may be unstable against one.", "The hull is built from a list of measured and predicted phases of these elements, in the same method. Most of those were relaxed by a learned potential and then loosely by DFT, which in a few left the potential's cell as it was.", "A label such as K1 counts that element's sites, in the structure's order.", "The formation energy is relative to bcc K, fcc Ce, black P (measured enthalpies usually start from red P or else from white P, which lies higher) and O₂ molecules.", "The gap in r²SCAN is typically 20 to 30% too narrow, by our tests."], "values": {"formation_energy_eV_per_atom": -2.812, "energy_above_hull_meV_per_atom": 0, "cohesive_energy_eV_per_atom": 5.52, "band_gap_eV": 1.76, "gap_is_direct": true, "least_direct_gap_eV": 1.76, "density_g_per_cm3": 3.82, "volume_Å3_per_atom": 13.65, "magnetic_order": "none", "dimensions_of_bonding": 3, "is_polar": false, "nearest_neighbours_Å": {"P–O": 1.54, "Ce–O": 2.33, "K–O": 2.65}, "neighbours": {"K1": "10 O (8 at 2.65 to 2.93 and 2 at 3.29 to 3.36 Å) [1 more O at 3.90 Å]", "K2": "10 O at 2.66 to 3.50 Å and 2 K at 3.40 and 3.42 Å [1 more O at 3.71 Å]", "Ce": "8 O at 2.33 to 2.48 Å", "P1 and P2": "4 O at 1.54 to 1.55 Å", "O1": "1 P at 1.54 Å, 1 Ce at 2.36 Å and 3 K (1 at 2.91, 1 at 2.93 and 1 at 3.36 Å)", "O2 and O8": "1 P at 1.54 to 1.55 Å, 1 Ce at 2.39 to 2.42 Å and 3 K at 2.67 to 3.05 Å", "O3 and O5": "1 P at 1.54 Å, 1 Ce at 2.33 to 2.48 Å and 2 K at 2.66 to 3.14 Å", "O4 and O7": "1 P at 1.54 to 1.55 Å, 1 Ce at 2.38 to 2.44 Å and 2 K at 2.65 to 2.76 Å", "O6": "1 P at 1.55 Å, 1 Ce at 2.34 Å and 3 K (1 at 2.75, 1 at 3.29 and 1 at 3.50 Å)"}, "shortest_distances_of_other_pairs_Å": {"K–P": 3.32}, "lowest_mixture_of_other_formulas": [{"formula": "KCe2(PO4)3", "space_group": "C2/c", "share_of_atoms": 0.554, "formation_energy_eV_per_atom": -2.925, "structure_is_by_analogy": true}, {"formula": "K4P2O7", "space_group": "C2", "share_of_atoms": 0.4, "formation_energy_eV_per_atom": -2.448, "structure_is_by_analogy": true}, {"formula": "CeO2", "space_group": "Fm-3m", "share_of_atoms": 0.046, "formation_energy_eV_per_atom": -3.718, "structure_is_from": "the Materials Project"}], "energy_above_that_mixture_meV_per_atom": -42}, "measured": ["The measured bulk modulus is 52 ± 2.5 GPa, by high-pressure x-ray diffraction, on a powder (Errandonea et al., Crystal Growth & Design, 2023).", "The measured slope of the bulk modulus with pressure is 5.7, by high-pressure x-ray diffraction, on a powder (Errandonea et al., Crystal Growth & Design, 2023).", "Measured: band gap 2.46 eV (optical absorption).", "Measured on K2CeP2O8 (I41/amd): volume 15.86 Å³/atom (diffraction)."], "structure": {"cell": {"a": 7.631, "b": 10.898, "c": 9.583, "beta": 117.09}, "sites": [["K", "4e", 0.1477, 0.1278, 0.0454], ["K", "4e", 0.3339, 0.1158, 0.4558], ["Ce", "4e", 0.2562, 0.6394, 0.2806], ["P", "4e", 0.0655, 0.6383, 0.8539], ["P", "4e", 0.4642, 0.6304, 0.6375], ["O", "4e", 0.0282, 0.0203, 0.7371], ["O", "4e", 0.0347, 0.2467, 0.2457], ["O", "4e", 0.0547, 0.6426, 0.0106], ["O", "4e", 0.2446, 0.6056, 0.5284], ["O", "4e", 0.2797, 0.6486, 0.8808], ["O", "4e", 0.4381, 0.0217, 0.7498], ["O", "4e", 0.4478, 0.1434, 0.9786], ["O", "4e", 0.4934, 0.7494, 0.7319]], "relaxed_in": "r²SCAN", "before_relaxation": {"source": "a calculated one from the Materials Project", "space_group": "P2_1/c", "cell": {"a": 7.583, "b": 10.859, "c": 9.543, "beta": 117}, "sites": [["K", "4e", 0.1481, 0.1273, 0.0461], ["K", "4e", 0.3334, 0.1154, 0.4558], ["Ce", "4e", 0.256, 0.6392, 0.2796], ["P", "4e", 0.0646, 0.6383, 0.8537], ["P", "4e", 0.4637, 0.6306, 0.6373], ["O", "4e", 0.0299, 0.0204, 0.7374], ["O", "4e", 0.0352, 0.2466, 0.246], ["O", "4e", 0.0531, 0.6426, 0.0103], ["O", "4e", 0.2435, 0.6063, 0.5285], ["O", "4e", 0.2795, 0.6481, 0.881], ["O", "4e", 0.4389, 0.0217, 0.7501], ["O", "4e", 0.4478, 0.1432, 0.9789], ["O", "4e", 0.4936, 0.7498, 0.7317]]}}, "notes_on_the_results": {"notes": ["Through its 8 O, Ce shares edges with 2 P, and corners with 4 P. Through its 4 O, each P shares an edge with 1 Ce, and corners with 2 Ce. That count leaves out K.", "Learned potentials relaxed some other structures of this formula and put them higher, and DFT didn't calculate them, so one may still be lower. The nearest is in space group I4_1/amd, and is estimated to lie about 25 meV per atom higher.", "The relaxed crystal is itself among the listed phases, one from the Materials Project, and the Materials Project or the COD lists a sample in its space group.", "No moments survive from a start with parallel spins.", "The band gap is direct, at a point near k = (0.15, 0, 0.05). The valence bands are as high at the zone-boundary point k = (0.5, 0.5, 0), to within 0.01 eV. The conduction bands are as low at Γ, to within 0.01 eV. Here k is in the reciprocal axes of the conventional cell."]}, "run_times": {"relaxation_and_ground_state": ["The learned potential PET-MAD, first guess at the structure, which DFT may not use (52 atoms): 18 s on 4 vCPUs (AMD EPYC).", "r²SCAN single point, 2 runs (52 atoms): 20 s (20 k-points, spin-polarised) and 27 s (60 k-points) on 16 vCPUs (AMD EPYC).", "r²SCAN relaxation (52 atoms, 20 k-points, 5 steps): 21 s on 16 vCPUs (AMD EPYC).", "r²SCAN single point with band energies, 2 runs (52 atoms, 20 k-points): 37 s (bands at 46 k-points) and 48 s (bands at 69 k-points) on 16 vCPUs (AMD EPYC).", "Together these used 42 vCPU-minutes."]}}